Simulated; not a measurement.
{"formula": "RbGaPaBr6", "space_group": "P-31c", "property": "orbital make-up of the electronic states", "method": {"name": "r²SCAN+rVV10, with Löwdin's projections of the states", "program": "our DFT code", "known_error": "In our tests on 61 crystals, our DFT code and VASP agreed within 0.05 eV on a centre and 1 point on a share nine times in ten, but another choice of orbitals often changes a share by 10 to 60% of itself, and typically moves a centre by 0.1 eV, or by 0.3 for an early metal's d and 0.7 for a metal's p."}, "notes": ["Our DFT code projects the states on free atoms' orbitals, made orthogonal by Löwdin's method, and our own script averages over energy, so counts and shares are approximate.", "A shell's centre is the mean energy of the middle 80% of its filled states, over all its element's atoms, and its marks are the means around their 10% and 90% points. Its count includes its share of the bonds, so a formally empty shell has one too.", "Energies are from the valence-band top, and states are counted down to −12 eV, or −17 for Rb 4p, Ga 4s, Ga 4p, Pa 6d and Br 4p. A shell may have gaps between its marks, so its centre is a mean and needn't be a level. Weight in a distant band can pull a mark far out, and the centre too.", "In reality the 5f states of Pa are much changed by spin–orbit coupling and by correlation, which are left out, so their figures are only a rough guide.", "The shares of the highest filled and the lowest empty state are means over any states that are degenerate with them. Those within 0.3 eV can differ, since a flatter band nearby can outweigh that state.", "The rest of the states lies in shells that aren't named, such as most elements' outer s, or in no orbital, as between the atoms. Most metals' empty p shells aren't projected on, so their neighbours' counts and shares take in part of that weight.", "The d shell of Pa is wide enough to take in part of the neighbours' states, so its weight in the filled states can be too high.", "These states are calculated without spin–orbit coupling, which would split Br 4p and Rb 4p.", "The remaining notes are on the crystal's structure and ground state.", "Few compounds of Pa have been made, so a missing competing phase is likelier than usual.", "A partly filled 5f shell has several states in r²SCAN, and a calculation can end in one that is up to 0.1 eV per atom above the lowest, with another gap and another ranking of the magnetic orders.", "r²SCAN puts the filled 5f levels of protactinium too high and the empty ones too low, so the real gap may be much wider than r²SCAN's, as it was by 1.5 to 2 eV in our tests of three dioxides.", "With spin–orbit coupling a gap in r²SCAN+rVV10 is usually too narrow, so it needn't be nearer the real one than the gap without.", "r²SCAN+rVV10 can choose the wrong magnetic order, or give one to a crystal that really has none."], "caution": "The crystal's structure or ground state is in some doubt; see the notes after the results.", "values": {"filled_shells": {"Rb 4p": {"electrons_per_atom": 6.0, "centre_eV": -11.26, "lower_mark_eV": -11.3, "upper_mark_eV": -11.2}, "Ga 4s": {"electrons_per_atom": 2.0, "centre_eV": -3.92, "lower_mark_eV": -5.9, "upper_mark_eV": -1.5}, "Ga 4p": {"electrons_per_atom": 0.9, "centre_eV": null, "lower_mark_eV": null, "upper_mark_eV": -3.1}, "Pa 6d": {"electrons_per_atom": 2.2, "centre_eV": null, "lower_mark_eV": null, "upper_mark_eV": -3.1}, "Pa 5f": {"electrons_per_atom": 1.8, "centre_eV": -1.26, "lower_mark_eV": -3.3, "upper_mark_eV": 0.0}, "Br 4p": {"electrons_per_atom": 5.3, "centre_eV": -3.42, "lower_mark_eV": -4.5, "upper_mark_eV": -2.6}}, "shares_within_0.3_eV_of_the_valence_band_top_percent": {"Pa 5f": 99}, "shares_within_0.3_eV_of_the_conduction_band_bottom_percent": {"Pa 5f": 86, "Br 4p": 11, "the rest": 2}, "shares_of_the_highest_filled_state_percent": {"Pa 5f": 100}, "shares_of_the_lowest_empty_state_percent": {"Pa 5f": 87, "Br 4p": 9, "the rest": 3}, "other_spins_edge_below_the_valence_band_top_eV": 1.44, "other_spins_edge_above_the_conduction_band_bottom_eV": 0.4, "top_and_bottom_have_opposite_spins": false}, "structure": {"cell": {"a": 7.765, "c": 13.444}, "sites": [["Rb", "2b", 0, 0, 0], ["Ga", "2c", "1/3", "2/3", 0.25], ["Pa", "2d", "2/3", "1/3", 0.25], ["Br", "12i", 0.0255, 0.3832, 0.6305]], "relaxed_in": "r²SCAN+rVV10", "starting_structure": "a calculated one from the Alexandria database"}, "ground_state": {"method": "r²SCAN+rVV10", "program": "our DFT code", "energy_above_hull_meV_per_atom": 61, "magnetic_order": "ferromagnetic", "kind_of_order_is_decided_in_this_method": false}, "notes_on_the_results": {"notes": ["Part of Ga 4p lies far down, among the s bands, which pull its lower mark down to −15.5 eV, and can pull its centre too, which comes out at −5.42 eV, so neither is given as a value.", "Part of Pa 6d lies far down, among the s bands, which pull its lower mark down to −15.7 eV, and can pull its centre too, which comes out at −5.69 eV, so neither is given as a value.", "The highest energy at which Rb 4p holds most of the states is −11.23 eV, and the next band begins 5.35 eV above that.", "The remaining notes are on the crystal's structure and ground state.", "The ground state's moments on protactinium are the spins alone, without the orbital moments that spin–orbit coupling brings. The real moments on protactinium, and their order, may be quite different, or they may vanish.", "The magnetic order is undecided, since the lowest states are too close to rank with confidence. The spins lie 7.8 Å or more apart and hardly couple, so they would be paramagnetic at all but the lowest temperatures."]}, "run_times": {"this_property": ["Our DFT code, r²SCAN+rVV10 single point with density of states (18 atoms, 48 k-points, 405-point k-mesh for the density of states, spin-polarised): 2.5 min on 16 vCPUs (Intel Xeon)."]}}